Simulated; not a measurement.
{"formula": "RbMnF4", "space_group": "P2_1/c", "property": "lattice thermal conductivity", "of": {"temperature_K": 600}, "method": {"name": "the phonons' Boltzmann equation with three-phonon, four-phonon and isotope scattering but none by spins, and wave-like tunnelling between branches, on forces from r²SCAN+U", "program": "The DFT code, phono3py 4.13 and FourPhonon 1.3, with our own scripts for the force constants", "known_error": "In our tests near 300 K, some in PBEsol, crystals that were too anharmonic for this method or had imaginary modes came out at 0.3 to 4 times the measured value."}, "notes": ["The forces are those of the ferromagnetic state that was calculated, at 0 K. Heat that the spins carry is left out, and so is their scattering of phonons. That scattering would lower the lattice's part, above all where the spins are disordered. In our test at 300 K, MnF₂, MnO and MnTe, and NiO and Fe₂O₃ with a U, came out at 0.7 to 1.4 times their measured conductivities, but Cr₂O₃ at 3.4 times.", "An element's sites are numbered in the order in which the structure lists them.", "Wavevectors q are in the reciprocal axes of the conventional cell.", "The remaining notes are on the crystal's structure and ground state.", "In our tests on five chlorides and bromides, the gap in r²SCAN with a U was up to 1.5 eV too narrow. We have tested no fluoride, whose gap may be several eV too narrow.", "r²SCAN+U can choose the wrong magnetic order, or give one to a crystal that really has none."], "caution": "Some of these results are doubtful; see the notes after them.", "values": {"conductivity_W_per_m_K": null}, "structure": {"cell": {"a": 6.018, "b": 7.799, "c": 7.845, "beta": 90.85}, "sites": [["Rb", "4e", 0.4819, 0.2051, 0.247], ["Mn", "2a", 0, 0, 0], ["Mn", "2c", 0, 0, 0.5], ["F", "4e", 0.08, 0.515, 0.2329], ["F", "4e", 0.0997, 0.2305, 0.0014], ["F", "4e", 0.2857, 0.5533, 0.9473], ["F", "4e", 0.2848, 0.5668, 0.5461]], "relaxed_in": "r²SCAN+U (U = 1.7 eV on Mn)", "starting_structure": "a measured one from the Crystallography Open Database"}, "ground_state": {"method": "r²SCAN+U", "program": "dft", "energy_above_hull_meV_per_atom": 0, "magnetic_order": "ferromagnetic", "kind_of_order_is_decided_in_this_method": false}, "notes_on_the_results": {"notes": ["The conductivity isn't settled, since at 600 K the calculated widths of its phonons are on average 13.1% of their frequencies, and we trust this perturbation theory only up to 8%. Without four-phonon scattering, whose calculated rates are unsure once they are so high, the mean width would be 8.5%. The fitted force constants give no imaginary phonon.", "The solution itself came to 0.75 W/(m K), as a mean over directions. That and the figures below may be far off, and count as no values. In our tests, crystals that were too anharmonic mostly came out at 0.4 to 0.9 times their measured conductivities, but CuI at 4 times. The force constants were fitted to the forces in 70 randomly displaced supercells, with Born charges found by perturbation theory with PBEsol+U, on the crystal as relaxed in that, with a U of 3.9 eV on Mn.", "By direction, the solution came to 0.56 W/(m K) along a, 0.82 along b and 0.88 along c.", "The heat capacity is 2.59 MJ/(m³ K). In displacements as large as classical thermal motion's, the cubic forces are 29% of the harmonic ones. The strongest bonds set that figure, which says little of a loosely held atom. Over all the modes, most of which carry little heat, the phonons' widths are on average 13.1% of their frequencies, and would be 8.5% without four-phonon scattering. Four-phonon collisions make 35% of the scattering of those that carry the heat.", "Half of the heat is carried by phonons below 64 cm⁻¹, and nine tenths below 624, in a spectrum that reaches 697 and whose widest gap runs from 454 to 501. Half is carried by free paths of over 0.88 nm, in modes that hold 2.4% of the heat capacity. Half is carried by phonons that are faster than 1.9 km/s, and half by those that live longer than 0.56 ps. These medians follow whichever modes still carry the heat, so more scattering can raise them.", "By frequency, in steps of 100 cm⁻¹ from zero, the shares of the heat are 60, 12, 6, 3, 2, 6 and 11%. By branch, counted from the lowest at each wavevector, the first 6 carry 13, 20, 11, 2, 2 and 2%, and the other 66 together 50%.", "These are the 8 modes with the largest shares of the heat on this mesh of 245 wavevectors, each with its number of equivalent wavevectors, its frequency, speed and lifetime, and their joint share: branch 3 at q = (0, 1/7, 0), ×2, 29 cm⁻¹, 4.4 km/s, 3.9 ps, 3.1%; branch 2 at q = (0, 1/7, 0), ×2, 13 cm⁻¹, 2.2 km/s, 16 ps, 3.0%; branch 2 at q = (0, 1/7, 1/5), ×4, 30 cm⁻¹, 2.8 km/s, 3.4 ps, 2.7%; branch 3 at q = (1/7, 0, 0), ×2, 32 cm⁻¹, 3.8 km/s, 2.8 ps, 2.4%; branch 2 at q = (1/7, 1/7, 0), ×4, 26 cm⁻¹, 2.5 km/s, 4.0 ps, 2.3%; branch 3 at q = (0, 0, 1/5), ×2, 41 cm⁻¹, 4.2 km/s, 2.0 ps, 2.3%; branch 1 at q = (0, 0, 1/5), ×2, 18 cm⁻¹, 2.1 km/s, 4.9 ps, 1.4%; branch 2 at q = (1/7, 0, 0), ×2, 19 cm⁻¹, 2.4 km/s, 3.6 ps, 1.2%. The modes nearest Γ also stand for the longer waves that the mesh misses, so their shares, and those of the lowest frequencies, depend on the mesh. The four-phonon rates are sampled at random, so the lifetime and share of a mode that is scattered mostly that way can be far off.", "It would be 32% higher without four-phonon scattering, the same with one isotope of each element, and the same by relaxation times, which treat every collision as resisting the flow. Tunnelling between modes gives 59% of it, or 0.44 W/(m K), which is left out of the shares of the heat above. Our own correction for the longest sound waves, which phono3py's mesh samples poorly, gives 4% of the conductivity. In grains of 100 nm, whose walls scatter every phonon, it is 0.74 W/(m K), or 99% as much. That includes 0.44 W/(m K) of tunnelling, which was calculated again with the walls' scattering added to the modes' widths. Of the heat in those grains, tunnelling aside, half is carried below 68 cm⁻¹ and nine tenths below 627, and the lowest three branches carry 42%. With tunnelling, the conductivity within such a grain is 0.56 W/(m K) along a, 0.80 along b and 0.87 along c. Tunnelling isn't calculated again for the mean values without four-phonon scattering and with one isotope of each element, but is held at 0.44 W/(m K).", "By the fitted force constants, the lowest optical mode at Γ is 30 cm⁻¹, with 82% of its kinetic energy on F (45% on F1 and 35% on F2) and 18% on Rb; and the lowest mode of the waves that double the cell, at q = (1/2, 0, 0), is 26 cm⁻¹, with 73% of its kinetic energy on F (39% on F1 and 31% on F2) and 27% on Rb. Under 40 cm⁻¹ the fit can be off by tens of cm⁻¹, and can hide a weak instability. A mode can be low because its atoms are heavy, so these shares needn't show which atom is held most loosely.", "At 600 K its phonons are strongly damped. Heat then also shifts their frequencies, which is left out, and can change the value by a third or more.", "A separate calculation of its harmonic spectrum, by frozen waves, found no imaginary mode at its own wavevectors.", "The remaining notes are on the crystal's structure and ground state.", "The magnetic order is undecided, since the lowest states are too close to rank with confidence."]}, "run_times": {"this_property": ["Drawing of randomly displaced supercells: 3 s on 4 vCPUs (AMD EPYC).", "r²SCAN+U single point, 74 runs (spin-polarised): from 17 s (72 atoms, 4 k-points) to 1.8 min (120 atoms, 2×2×2 k-mesh) on 16 vCPUs, summing to 45 min.", "PBEsol+U single point, 4 runs (24 atoms, spin-polarised): from 15 s (16 k-points, light settings) to 22 s (24 k-points) on 4 vCPUs (AMD EPYC), summing to 74 s.", "PBEsol+U single point (24 atoms, 112 k-points, spin-polarised): 25 s on 16 vCPUs (AMD EPYC).", "PBEsol+U search for the lowest filling of the orbitals, 2 runs (24 atoms, 8 k-points, spin-polarised, light settings): 15 to 25 s each on 4 vCPUs (AMD EPYC).", "PBEsol+U relaxation (24 atoms, 24 k-points, spin-polarised, 6 steps): 14 s on 16 vCPUs (AMD EPYC).", "PBEsol+U single point with band energies, 2 runs (24 atoms, 112 k-points, spin-polarised): 26 s (bands at 31 k-points) and 31 s (bands at 77 k-points) on 16 vCPUs (AMD EPYC).", "PBEsol+U DFPT permittivity and Born charges with their ground state (24 atoms, 48 k-points, further k-points of its own for the field's response, spin-polarised): 74 s on 16 vCPUs (AMD EPYC).", "phono3py and FourPhonon, phonon Boltzmann transport with three-phonon scattering and randomly sampled four-phonon processes, after a fit of force constants to given forces (24 atoms, 245 three-phonon q-points): 6.5 min on 16 vCPUs (Intel Xeon).", "Together these used 15 vCPU-hours."]}}